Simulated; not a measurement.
{"title": "On amorphous AlOF, one Al atom takes 1 Br in exchange for the surface's halide", "sort": "ligand exchange", "process": "A model of a step in thermal atomic layer etching. Materials and reagents are varied systematically, so this pair needn't be a known or workable etch.", "surface": "amorphous AlOF. The reacting atom is one of the top Al atoms, chosen for its bonds to F. As prepared it has 4 F and 2 O as neighbours, of which 1 F is terminal. But the starting surface here is a rebuilt form that a search found, 0.21 eV below the prepared one in r²SCAN+rVV10, in which the Al atom has 4 F and 2 O as neighbours. An O and an F have also traded sites about 5 Å from that atom, which gives 0.05 eV of that gain.", "notation": "Each energy is that of its equation's right side less the left, so it's negative where energy is released. What isn't in square brackets is a gas.", "series": [{"series": "On fluorides and fluorinated surfaces, a metal atom takes 1 Br in exchange for the surface's halide", "what_changes": "the surface", "here": "amorphous AlOF"}, {"series": "On amorphous AlOF, one Al atom takes 1 of an anionic ligand in exchange for the surface's halide", "what_changes": "the ligand", "here": "Br"}, {"series": "On amorphous AlOF, one Al atom takes one Br after another", "what_changes": "their number", "here": 1}], "method": {"slab": "The slab is the lowest of 16 melts that were quenched within about 25 ps by the learned potential PET-MAD with D3(BJ). Both its sides were relaxed in r²SCAN+rVV10 before its lowest atoms were held. For this record DFT relaxed all but the 50 held atoms of the slab's 108 (Al₃₆O₃₆F₃₆), in a periodic cell of 11.80 by 11.80 Å at 90° (1.39 nm²) that is 30 Å high.", "dft": "Plane-wave PAW DFT in our DFT code, with a cutoff of 570 eV (around which the plane waves fade out), the Γ point alone, Gaussian smearing of 0.02 eV and a dipole correction. Each gas is one molecule in a box, at the same cutoff. Structures were converged on r²SCAN+rVV10's own forces, to 0.03 eV/Å unless a doubt says otherwise, by our optimiser, in which a learned potential only chooses the next point. Each energy is then a single point with a search for lower electronic states, magnetic ones included. The values in HSE06-D3(BJ), rev-vdW-DF2, RPBE and ωB97M-V are such single points on r²SCAN+rVV10's structures, and not those methods' own minima or saddles. RPBE has no dispersion term, so can put a state that dispersion binds, as it does a large adsorbed molecule, far too high.", "search": "Each changed surface was searched with the potential PET-MAD-S 1.6, learned from r²SCAN without spin, with D3(BJ) added, in 432 to 672 relaxations from random starts, short hot dynamics, ligands placed anew and hops of anions. Only forms in which every ligand is whole and bonded to the reacting atom, and no other metal atom has moved by over 1.6 Å, were counted. Those counts include a deeper search, from new starts and with more moves of anions, for the starting surface, the surface with 1 Br on its Al atom and 1 F fewer and the surface without its Al atom and 3 F. The prepared surface stays the start unless DFT puts another form over 0.1 eV lower. A further search began from a form of the state before that DFT had relaxed. The vacancy was also searched without the limit on moves. More starts were then made from these states' forms and their relatives' (with other ligands, or more or fewer, on this slab or a like one), and most were first relaxed and ranked with a second learned potential. Such a start led DFT to the given form of [the starting surface], [the surface without its Al atom and 3 F] and [the surface without its Al atom and 3 F, with its other metal atoms free to change sites]. This record's counts and times leave out that ranking, and the starts that weren't kept. Molecules' shapes and spins were searched with the learned potential OrbMol-v2. DFT relaxed the lowest one or few of each, and its own lowest is given. A lower form may exist."}, "known_errors": ["This sort missed our check against the temperatures at which chlorosilanes and TiCl₄ begin to etch fluoride powders, which tests only an order. Over 17 cases, the energy of an atom's whole removal from one flat face in r²SCAN+rVV10 put 28 of 38 like pairs (74%) in the measured order, where the mark was 75% and chance gives 50%. Those cases rest on seven slabs, and no other ligand or sort of surface was tested.", "A search with twice the effort and another seed led DFT to a form of one of the changed surfaces over 0.1 eV lower in 11 of 46 repeated cases (by up to 1.33 eV). Those repeats were made without any deeper search. On halides, slabs with 1.5 to 2.1 times the atoms changed 12 cases' energies by 0.076 eV on average (2.1% of their mean size), and by at most 0.22. VASP, on the same structures and where it found the same total moments, changed 26 cases' energies by 0.035 eV on average (1.3% of their mean size), and by at most 0.18. A finer k-mesh changed 24 cases' energies by 0.007 eV on average (0.2% of their mean size), and by at most 0.08.", "With two or more ligands on the atom, one search alone can miss a far lower form. ", "Molecules and crystals passed our check of the changes between like cases, against measured or tabulated enthalpies, which include the vibrations that these energies lack. r²SCAN+rVV10's mean errors, with their shares of the enthalpies' mean size, were 0.17 eV (5%) for 19 sublimations of halides, 0.10 eV (9%) for 13 gaseous dimers and adducts, 0.31 eV (33%) for 9 gas reactions that each exchange two to four F for Cl (half of it from InF₃ alone) and 0.33 eV (35%) for 4 reactions that form gaseous acetylacetonates. In the first two groups its values mostly lie above the enthalpies. On r²SCAN+rVV10's structures the four shares were 4, 8, 50 and 52% in HSE06-D3(BJ); 11, 10, 39 and 46% in rev-vdW-DF2; 43, 42, 41 and 53% in RPBE; 4, 5, 35 and 24% in ωB97M-V.", "Energies are electronic ones, extrapolated to no smearing, with no zero-point, thermal or entropy terms and no spin–orbit coupling. They hold for this slab and coverage, and the slab's size wasn't varied for this case.", "These are differences between minima. No barrier was calculated, nor any decomposition of the ligands, and each gas is the one written molecule, though some would condense or form larger ones."], "doubts": ["An amorphous surface has many unlike sites, and this is one site of one small model."], "values": [{"quantity": "energy to take up the last ligand from its acid", "definition": "[the starting surface] + HBr → [the surface with 1 Br on its Al atom and 1 F fewer] + HF", "eV": {"r²SCAN+rVV10": 0.27, "HSE06-D3(BJ)": 0.11, "rev-vdW-DF2": 0.33, "RPBE": 0.45, "ωB97M-V": 0.25}, "agreement": "The 4 methods with dispersion agree on the sign, and span 0.22 eV, or 81% of r²SCAN+rVV10's value. RPBE, without dispersion, has the same sign as r²SCAN+rVV10."}, {"quantity": "energy for the atom to leave with its ligands", "definition": "[the surface with 1 Br on its Al atom and 1 F fewer] → [the surface without its Al atom and 3 F] + AlF₂Br", "eV": {"r²SCAN+rVV10": 5.51, "HSE06-D3(BJ)": 5.27, "rev-vdW-DF2": 4.5, "RPBE": 2.53, "ωB97M-V": 5.37}, "agreement": "The 4 methods with dispersion agree on the sign, and span 1.01 eV, or 18% of r²SCAN+rVV10's value. RPBE, without dispersion, has the same sign as r²SCAN+rVV10."}, {"quantity": "energy for the atom to leave as its plain halide", "definition": "[the starting surface] → [the surface without its Al atom and 3 F] + AlF₃", "eV": {"r²SCAN+rVV10": 5.57, "HSE06-D3(BJ)": 5.24, "rev-vdW-DF2": 4.59, "RPBE": 2.79, "ωB97M-V": 5.41}, "agreement": "The 4 methods with dispersion agree on the sign, and span 0.98 eV, or 18% of r²SCAN+rVV10's value. RPBE, without dispersion, has the same sign as r²SCAN+rVV10."}, {"quantity": "energy of the whole removal from this site", "definition": "[the starting surface] + HBr → [the surface without its Al atom and 3 F] + AlF₂Br + HF", "eV": {"r²SCAN+rVV10": 5.78, "HSE06-D3(BJ)": 5.38, "rev-vdW-DF2": 4.83, "RPBE": 2.98, "ωB97M-V": 5.62}, "agreement": "The 4 methods with dispersion agree on the sign, and span 0.95 eV, or 16% of r²SCAN+rVV10's value. RPBE, without dispersion, has the same sign as r²SCAN+rVV10."}, {"quantity": "energy of the vacancy's healing", "definition": "[the surface without its Al atom and 3 F] → [the surface without its Al atom and 3 F, with its other metal atoms free to change sites]", "eV": {"HSE06-D3(BJ)": -0.72, "rev-vdW-DF2": -0.57, "RPBE": -0.14, "ωB97M-V": -0.73}}, {"quantity": "dimerisation energy of the product", "definition": "2 AlF₂Br → (AlF₂Br)₂", "eV": {"r²SCAN+rVV10": -2.16, "HSE06-D3(BJ)": -2.01, "rev-vdW-DF2": -1.84, "RPBE": -1.49, "ωB97M-V": -2.05}, "agreement": "The 4 methods with dispersion agree on the sign, and span 0.32 eV, or 15% of r²SCAN+rVV10's value. RPBE, without dispersion, has the same sign as r²SCAN+rVV10."}, {"quantity": "energy to take up the last ligand from another reagent", "definition": "[the starting surface] + SiBr₄ → [the surface with 1 Br on its Al atom and 1 F fewer] + SiFBr₃", "eV": {"r²SCAN+rVV10": -0.27, "HSE06-D3(BJ)": -0.3, "rev-vdW-DF2": -0.15, "RPBE": 0.0, "ωB97M-V": -0.28}, "agreement": "The 4 methods with dispersion agree on the sign, and span 0.15 eV, or 56% of r²SCAN+rVV10's value."}, {"quantity": "energy of the whole removal from this site by that reagent", "definition": "[the starting surface] + SiBr₄ → [the surface without its Al atom and 3 F] + AlF₂Br + SiFBr₃", "eV": {"r²SCAN+rVV10": 5.23, "HSE06-D3(BJ)": 4.97, "rev-vdW-DF2": 4.35, "RPBE": 2.53, "ωB97M-V": 5.09}, "agreement": "The 4 methods with dispersion agree on the sign, and span 0.88 eV, or 17% of r²SCAN+rVV10's value. RPBE, without dispersion, has the same sign as r²SCAN+rVV10."}], "notes": ["With 1 Br, 1 of the surface's own O has changed site. That state's energy includes this, on which the methods can differ much.", "Around the vacancy, 1 of the surface's own O has changed site. That state's energy includes this, on which the methods can differ much.", "The energies of leaving and removal are to the vacancy at the atom's own site. Adding the energy of healing gives them once its neighbours have moved."], "states": {"about": "All of these are r²SCAN+rVV10's, unless a key names another method. An atom's number is its place in the cell, and a bonded neighbour is any atom within about 1.3 times the sum of the covalent radii. A slab's gap and edges are those of the whole thin slab at its k-points, surface states and underside included, so they aren't the material's own. Where a molecule has no bound empty level, its LUMO is a state of its box. The dipole is the whole cell's, and is positive where its positive end is on top. Numbers differ from state to state. Positions are those of the reacting atom, its ligands and their bonded neighbours, or of the atoms around a vacancy, with the vacuum along +z.", "each": [{"state": "the starting surface", "formula": "Al₃₆O₃₆F₃₆", "other_starts_relaxed_by_dft_lie_higher_by_eV": [0.05, 0.17, 0.21], "bonded_neighbours_Å": {"Al1": "F51 1.67, F59 1.93, F38 1.97, F57 2.10, O92 1.83, O83 1.92"}, "bonds_that_tie_it_to_the_surface_Å": {"Al1": [1.83, 1.92, 1.93, 1.97, 2.1]}, "bader_charges_e": {"Al1": 2.63}, "gap_eV": {"r²SCAN+rVV10": 4.72, "HSE06-D3(BJ)": 5.81}, "band_edges_from_the_vacuum_eV": {"r²SCAN+rVV10": {"highest_filled": -8.17, "lowest_empty": -3.46}, "HSE06-D3(BJ)": {"highest_filled": -9.03, "lowest_empty": -3.23}}, "dipole_e_Å": -0.18, "positions_Å": "Al1 8.30 4.44 13.32; F38 10.25 4.76 13.24; F51 8.59 3.05 14.20; F57 8.59 6.01 14.68; F59 6.50 4.71 13.95; O83 7.48 3.70 11.75; O92 8.21 5.95 12.31"}, {"state": "the surface with 1 Br on its Al atom and 1 F fewer", "formula": "Al₃₆O₃₆BrF₃₅", "other_starts_relaxed_by_dft_lie_higher_by_eV": [0.15, 0.18, 0.24, 0.3, 0.53, 0.54, 0.54], "bonded_neighbours_Å": {"Al1": "O91 1.82, O82 1.93, F58 1.92, F55 1.96, F56 1.98, Br108 2.36"}, "bonds_that_tie_it_to_the_surface_Å": {"Al1": [1.82, 1.92, 1.93, 1.96, 1.98]}, "ligands'_bonds_to_metal_atoms_Å": ["Br: Br108–Al1 2.36"], "rise_from_its_starting_place_Å": 0.01, "bader_charges_e": {"Al1": 2.59, "Br108": -0.77}, "gap_eV": {"r²SCAN+rVV10": 4.67, "HSE06-D3(BJ)": 5.76}, "band_edges_from_the_vacuum_eV": {"r²SCAN+rVV10": {"highest_filled": -8.21, "lowest_empty": -3.54}, "HSE06-D3(BJ)": {"highest_filled": -9.06, "lowest_empty": -3.31}}, "dipole_e_Å": -0.21, "positions_Å": "Al1 8.33 4.44 13.33; F55 10.26 4.71 13.19; F56 8.63 5.88 14.65; F58 6.52 4.64 13.94; O82 7.51 3.67 11.76; O91 8.22 5.93 12.29; Br108 8.77 2.54 14.67"}, {"state": "HBr", "formula": "HBr", "bonded_neighbours_Å": {"H1": "Br2 1.42"}, "bader_charges_e": {"H1": 0.13, "Br2": -0.13}}, {"state": "HF", "formula": "HF", "bonded_neighbours_Å": {"H1": "F2 0.92"}, "bader_charges_e": {"H1": 0.72, "F2": -0.72}}, {"state": "the surface without its Al atom and 3 F", "formula": "Al₃₅O₃₆F₃₃", "other_starts_relaxed_by_dft_lie_higher_by_eV": [0.07, 0.2, 0.29, 0.48], "bonded_neighbours_Å": {"F53": "Al2 1.87, Al7 2.02, Al22 2.11", "F55": "Al20 1.65", "O79": "Al6 1.68, Al22 1.73", "F37": "Al30 1.81, Al2 2.04", "Al22": "O79 1.73, O78 1.76, O81 1.82, O70 1.88, F53 2.11", "Al2": "O77 1.79, O100 1.83, O98 1.85, F53 1.87, F37 2.04", "Al30": "O94 1.76, O83 1.76, F37 1.81, F41 1.97, F54 2.11", "Al7": "O77 1.74, O97 1.76, O70 1.77, O83 1.82, F53 2.02"}, "gap_eV": {"r²SCAN+rVV10": 4.29, "HSE06-D3(BJ)": 5.41}, "dipole_e_Å": -0.19, "positions_Å": "Al2 20.20 7.27 13.61; Al7 21.09 7.03 10.95; Al22 18.78 5.18 10.91; Al30 23.31 5.81 12.74; F37 21.96 6.26 13.87; F53 20.14 5.91 12.34; F55 18.23 4.63 14.16; O79 19.24 3.65 11.57"}, {"state": "AlF₂Br", "formula": "AlBrF₂", "bonded_neighbours_Å": {"Al1": "F2 1.63, F3 1.63, Br4 2.21"}, "bader_charges_e": {"Al1": 2.52, "F2": -0.87, "F3": -0.87, "Br4": -0.78}, "homo_lumo_gap_eV": {"r²SCAN+rVV10": 6.26, "HSE06-D3(BJ)": 6.83}, "positions_Å": "Al1 8.18 8.02 7.77; F2 8.98 8.34 6.39; F3 7.03 6.87 7.76; Br4 8.65 9.13 9.62"}, {"state": "AlF₃", "formula": "AlF₃", "bonded_neighbours_Å": {"Al1": "F4 1.63, F3 1.63, F2 1.63"}, "bader_charges_e": {"Al1": 2.6, "F4": -0.87}}, {"state": "the surface without its Al atom and 3 F, with its other metal atoms free to change sites", "formula": "Al₃₅O₃₆F₃₃", "other_starts_relaxed_by_dft_lie_higher_by_eV": [0.17, 0.2, 0.35, 0.63, 0.95, 1.04], "bonded_neighbours_Å": {"Al34": "F50 1.65, O79 1.75, O88 1.78, O98 1.83", "F50": "Al34 1.65", "O88": "Al34 1.78, Al7 1.92, Al2 2.00, Al22 2.03", "O79": "Al34 1.75, Al6 1.76, Al22 1.91", "Al2": "O77 1.76, O98 1.86, O88 2.00, F54 1.80, F37 1.88", "F37": "Al30 1.85, Al2 1.88", "Al20": "F40 1.66, O81 1.78, O86 1.79, O98 1.84", "Al30": "O83 1.74, O94 1.74, F37 1.85, F41 1.93, F55 2.10"}, "gap_eV": {"r²SCAN+rVV10": 4.68, "HSE06-D3(BJ)": 5.76}, "dipole_e_Å": -0.18}, {"state": "(AlF₂Br)₂", "formula": "Al₂Br₂F₄", "bonded_neighbours_Å": {"Al1": "F2 1.63, F7 1.80, F3 1.80, Br4 2.21", "Al5": "F6 1.63, F7 1.80, F3 1.80, Br8 2.21"}, "bader_charges_e": {"Al1": 2.55, "Al5": 2.55, "F7": -0.9, "Br8": -0.78}}, {"state": "SiBr₄", "formula": "SiBr₄", "bonded_neighbours_Å": {"Si1": "Br4 2.19, Br3 2.19, Br5 2.19, Br2 2.19"}, "bader_charges_e": {"Si1": 2.72, "Br5": -0.68}}, {"state": "SiFBr₃", "formula": "SiBr₃F", "bonded_neighbours_Å": {"Si1": "F2 1.58, Br3 2.18, Br4 2.18, Br5 2.18"}, "bader_charges_e": {"Si1": 2.94, "F2": -0.86, "Br5": -0.69}}]}, "run_times": ["r²SCAN+rVV10 relaxation in our DFT code, with the learned potential PET-MAD choosing the steps, 25 runs (104 to 108 atoms): 36 to 246 s each on 16 vCPUs (AMD EPYC, AMD EPYC 9755, Intel Xeon, Intel Xeon 6975P-C).", "r²SCAN+rVV10 single point in our DFT code, with a search for lower electronic states, 25 runs (104 to 108 atoms): 45 to 262 s each on 16 vCPUs (AMD EPYC, AMD EPYC 9755, Intel Xeon).", "search for low forms with the learned potential PET-MAD and D3(BJ), 9 runs (104 to 108 atoms): 683 to 4,035 s each on 16 vCPUs (AMD EPYC, Intel Xeon).", "search for low forms with the learned potential PET-MAD and D3(BJ) (108 atoms): 3,454 s on 32 vCPUs (AMD EPYC).", "rev-vdW-DF2 single point in our DFT code, with a search for lower electronic states, 4 runs (104 to 108 atoms): 34 to 76 s each on 16 vCPUs (AMD EPYC, AMD EPYC 9755).", "RPBE single point in our DFT code, with a search for lower electronic states, 4 runs (104 to 108 atoms): 27 to 44 s each on 16 vCPUs (AMD EPYC, AMD EPYC 9755).", "HSE06-D3(BJ) single point in our DFT code, with a search for lower electronic states, 4 runs (104 to 108 atoms): 12 to 19 s each on one H100.", "ωB97M-V single point in our DFT code, with a search for lower electronic states, 4 runs (104 to 108 atoms): 28 to 35 s each on one H100.", "search for a molecule's low forms with the learned potential OrbMol-v2, 7 runs (2 to 7 atoms): 9 to 21 s each on 8 vCPUs (AMD EPYC, Intel Xeon).", "r²SCAN+rVV10 relaxation of a molecule in our DFT code, with the learned potential OrbMol-v2 choosing the steps, 7 runs (2 to 8 atoms): 12 to 37 s each on 16 vCPUs (AMD EPYC, Intel Xeon).", "r²SCAN+rVV10 single point of a molecule in our DFT code, with a search for lower electronic states, 6 runs (2 to 5 atoms): 29 to 37 s each on 8 vCPUs (AMD EPYC).", "rev-vdW-DF2 single point of a molecule in our DFT code, with a search for lower electronic states, 6 runs (2 to 5 atoms): 18 to 25 s each on 8 vCPUs (AMD EPYC).", "RPBE single point of a molecule in our DFT code, with a search for lower electronic states, 6 runs (2 to 5 atoms): 9 to 25 s each on 8 vCPUs (AMD EPYC).", "HSE06-D3(BJ) single point of a molecule in our DFT code, with a search for lower electronic states, 4 runs (2 to 4 atoms): 19 to 49 s each on 8 vCPUs (AMD EPYC).", "ωB97M-V single point of a molecule in our DFT code, with a search for lower electronic states, 4 runs (2 to 4 atoms): 59 to 126 s each on 8 vCPUs (AMD EPYC).", "r²SCAN+rVV10 single point of a molecule in our DFT code, with a search for lower electronic states (8 atoms): 65 s on 16 vCPUs (Intel Xeon).", "rev-vdW-DF2 single point of a molecule in our DFT code, with a search for lower electronic states (8 atoms): 24 s on 16 vCPUs (Intel Xeon).", "RPBE single point of a molecule in our DFT code, with a search for lower electronic states (8 atoms): 21 s on 16 vCPUs (Intel Xeon).", "HSE06-D3(BJ) single point of a molecule in our DFT code, with a search for lower electronic states, 3 runs (5 to 8 atoms): 9 to 11 s each on one H200.", "ωB97M-V single point of a molecule in our DFT code, with a search for lower electronic states, 2 runs (5 to 8 atoms): 13 to 17 s each on one H200.", "ωB97M-V single point of a molecule in our DFT code, with a search for lower electronic states (5 atoms): 17 s on one H100."]}